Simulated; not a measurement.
{"formula": "RbCl", "space_group": "Fm-3m", "property": "sound speeds, the Debye temperature, and rough estimates of the thermal conductivity", "method": {"name": "Christoffel's equation for sound, starting from the crystal as relaxed in AM05", "program": "VASP 6.6.1", "run_in": "AM05", "by_quantity": ["Debye temperature, longitudinal speed of sound, transverse speed of sound: AM05, from the elastic constants"], "in_general": "The elastic constants, from strained cells in the ground state's own method, give the speeds and the Debye temperature. Cahill's model gives the conductivity of a glass, and Slack's formula a rough one for the crystal, with no scattering calculated and the anharmonicity guessed from Poisson's ratio. In our test on 51 measured crystals, with r²SCAN's elastic constants, Slack's was typically off by a factor of 2.6, either way. The ground state's own program gives the stresses. Our own scripts fit the elastic constants to them, and apply the published formulas."}, "structure": {"cell": {"a": 6.66}, "sites": [["Rb", "4a", 0, 0, 0], ["Cl", "4b", 0.5, 0.5, 0.5]], "relaxed_in": "AM05", "starting_structure": "a measured one from the Crystallography Open Database"}, "values": {"longitudinal_sound_speed_of_a_polycrystal_in_km/s": 2.96, "shear_sound_speed_of_a_polycrystal_in_km/s": 1.68, "Debye_mean_of_the_sound_speeds_in_km/s": 1.83, "highest_sound_speed_in_any_direction_in_km/s": 3.35, "lowest_sound_speed_in_any_direction_in_km/s": 1.41, "acoustic_impedance_of_a_polycrystal_in_MRayl": 8.1, "Debye_temperature_from_the_elastic_constants_in_K": 164, "least_lattice_thermal_conductivity_at_300_K_by_Cahill's_model_in_W/(m_K)": 0.31, "lattice_thermal_conductivity_at_300_K_by_Slack's_formula_in_W/(m_K)": 2.4}, "notes_on_the_results": {"notes": ["Sound, from the elastic constants by VASP's AM05: in a polycrystal 2.96 km/s lengthwise and 1.68 in shear, from a bulk modulus of 13.7 GPa, a shear modulus of 7.6 GPa and a density of 2.72 g/cm³. Its acoustic impedance is 8.1 MRayl.", "The three waves' speeds in km/s are 3.35, 1.41 and 1.41 along a. Over all directions they range from 1.41 to 3.35.", "Debye temperature: 164 K, from a mean speed of 1.83 km/s, which is over the single crystal's directions and weights the slowest waves most.", "Cahill's model gives 0.31 W/(m K) at 300 K for the conductivity that its lattice would have as a glass, which is roughly the least that it could have.", "Slack's formula gives 2.4 W/(m K) at 300 K, for 2 atoms in the primitive cell and a Grüneisen parameter of 1.57, which is only guessed from Poisson's ratio, 0.26. No scattering of phonons was calculated."]}, "run_times": {"this_calculation": ["The learned potential PET-OMat, finite-difference Hessian to precondition DFT's relaxation, 2 runs (2 atoms): 1 s each on 4 vCPUs (AMD EPYC).", "VASP, AM05 relaxation in a fixed cell for the elastic constants, 2 runs (2 atoms, 6×6×6 k-mesh, 1 step): 18 to 19 s each on 16 vCPUs (AMD EPYC).", "Together these used 10 vCPU-minutes."]}}